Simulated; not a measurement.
{"formula": "SrCu2(BO3)2", "space_group": "I-42m", "property": "spontaneous polarisation and its reversal", "method": {"name": "the symmetry of the structure as r²SCAN relaxed it, within 0.03 Å", "program": "dft", "known_error": "A shallow polar well can be lost in this method, as that of SbSI, a real ferroelectric, was in our tests."}, "notes": ["The remaining notes are on the crystal's structure and ground state.", "A non-collinear magnetic order, of which none was calculated, may be lower.", "r²SCAN can choose the wrong magnetic order, or give one to a crystal that really has none."], "caution": "The crystal's structure or ground state is in some doubt; see the notes after the results.", "values": {"spontaneous_polarisation_μC_per_cm2": 0}, "structure": {"cell": {"a": 8.999, "c": 6.68}, "sites": [["Sr", "4c", 0, 0.5, 0], ["Cu", "8i", 0.1148, 0.1148, 0.2232], ["B", "8i", 0.2042, 0.2042, 0.7582], ["O", "8i", 0.0982, 0.0982, 0.7872], ["O", "16j", 0.1462, 0.328, 0.2447]], "relaxed_in": "r²SCAN", "starting_structure": "a calculated one from the Materials Project"}, "ground_state": {"method": "r²SCAN", "program": "dft", "energy_above_hull_meV_per_atom": 35, "magnetic_order": "antiferromagnetic"}, "notes_on_the_results": {"notes": ["The polar starting structure relaxes into one that isn't polar, and so has nothing to reverse.", "The remaining notes are on the crystal's structure and ground state.", "The crystal's relaxation began in space group I4cm with 22 atoms in the primitive cell, and didn't keep that symmetry.", "Without a U, the gap in r²SCAN of a compound with moments on an open d shell can be several times too narrow."]}}